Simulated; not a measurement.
{"formula": "In2CrF8", "space_group": "C2/m", "property": "electric field gradients and quadrupole couplings", "method": {"name": "r²SCAN+U (U = 1 eV on Cr)", "program": "dft", "known_error": "In our tests on 74 crystals, none a known magnet or with a U, 83 quadrupole couplings lay typically 10% from the measured ones, but small ones can be far off, and in four salts with nearly degenerate d orbitals Fe's Mössbauer splittings were mostly 1.6 to 3 times too large."}, "notes": ["The gradients are for atoms at rest. Vzz is the tensor's principal value of largest size. A coupling is the size of eQVzz/h, for the isotope's tabulated quadrupole moment Q (Stone, IAEA, INDC(NDS)-0833, 2021). A site's number counts its element's sites in the structure's order.", "Spin–orbit coupling is left out, which can move the gradients at and beside In. In our tests it moved some heavy elements' by next to nothing, and Bi's in Bi₂Se₃ by over half.", "The gradients are those of the magnetic state, whose order, uneven filling of the orbitals or slight distortion can give a site a gradient or an asymmetry that the structure's symmetry forbids. Where it makes a site's atoms differ, the largest is given. An NQR line leaves out the hyperfine field of that order, which would split it.", "The remaining notes are on the crystal's structure and ground state.", "In our tests on five chlorides and bromides, the gap in r²SCAN with a U was up to 1.5 eV too narrow. We have tested no fluoride, whose gap may be several eV too narrow.", "r²SCAN+U can choose the wrong magnetic order, or give one to a crystal that really has none."], "caution": "Some of these results are doubtful; see the notes after them.", "structure": {"cell": {"a": 8.824, "b": 6.643, "c": 5.141, "beta": 102.92}, "sites": [["In", "4i", 0.3194, 0, 0.5637], ["Cr", "2a", 0, 0, 0], ["F", "4i", 0.1652, 0, 0.8078], ["F", "4i", 0.4383, 0, 0.2517], ["F", "8j", 0.1459, 0.1924, 0.3046]], "relaxed_in": "r²SCAN+U (U = 1 eV on Cr)", "starting_structure": "a calculated one from the Alexandria database"}, "values": {"sites": {"In": {"Vzz_1e21_V_per_m2": -6.66, "asymmetry": 0.47, "Vzz_axis": "at 18° to its shortest bond (to F)", "isotope": "115In", "quadrupole_coupling_size_MHz": 124, "highest_NQR_line_MHz": 20.3}, "Cr": {"Vzz_1e21_V_per_m2": 6.76, "asymmetry": 0.32, "isotope": "53Cr", "quadrupole_coupling_size_MHz": 24.5, "highest_NQR_line_MHz": 12.5}, "F1": {"Vzz_1e21_V_per_m2": 13.2, "asymmetry": 0.0}, "F2": {"Vzz_1e21_V_per_m2": 8.05, "asymmetry": 0.9}, "F3": {"Vzz_1e21_V_per_m2": -7.97, "asymmetry": 0.51}}}, "ground_state": {"method": "r²SCAN+U", "program": "dft", "energy_above_hull_meV_per_atom": 61, "magnetic_order": "ferromagnetic", "kind_of_order_is_decided_in_this_method": false}, "notes_on_the_results": {"notes": ["By Löwdin's projections, In's p orbital along the axis of Vzz holds 0.33 electrons, and the two across it 0.32 each on average. These counts move charge from anions to cations, so they compare only between sites with like neighbours, and to about 0.03 electron. In our tests an imbalance of under 0.2 electron followed the gradient poorly.", "Where the asymmetry is near 1, Vzz's sign and axis say little.", "The remaining notes are on the crystal's structure and ground state.", "The magnetic order is undecided, since the lowest states are too close to rank with confidence.", "The gap depends on the order: in r²SCAN+U and on the same k-points, another state, with opposed spins and no net moment, has a gap that is 0.17 eV wider.", "The electrons with a U may settle in several states, and this is the lowest that a search found in this cell."]}, "run_times": {"this_property": ["r²SCAN+U single point with electric field gradients (11 atoms, 240 k-points, spin-polarised): 18 s on 16 vCPUs (AMD EPYC).", "r²SCAN+U single point (11 atoms, 240 k-points, spin-polarised): 18 s on 16 vCPUs (AMD EPYC).", "Together these used 9.6 vCPU-minutes."]}}